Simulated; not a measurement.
{"formula": "Y4Al2S", "space_group": "C2/m", "property": "orbital make-up of the electronic states", "method": {"name": "r²SCAN, with Löwdin's projections of the states", "program": "our DFT code", "known_error": "In our tests on 61 crystals, our DFT code and VASP agreed within 0.05 eV on a centre and 1 point on a share nine times in ten, but another choice of orbitals often changes a share by 10 to 60% of itself, and typically moves a centre by 0.1 eV, or by 0.3 for an early metal's d and 0.7 for a metal's p."}, "notes": ["Our DFT code projects the states on free atoms' orbitals, made orthogonal by Löwdin's method, and our own script averages over energy, so counts and shares are approximate.", "A shell's centre is the mean energy of the middle 80% of its filled states, over all its element's atoms, and its marks are the means around their 10% and 90% points. Its count includes its share of the bonds, so a formally empty shell has one too.", "Energies are from the Fermi level, and states are counted down to −17 eV. A shell may have gaps between its marks, so its centre is a mean and needn't be a level. Weight in a distant band can pull a mark far out, and the centre too.", "Densities of states are of both spins, and are converged to about 5%, except beside narrow peaks and in dips. Those at the Fermi level are averaged over about 0.1 eV, so beside a steep edge they take in its tail.", "The rest of the states lies in shells that aren't named, such as most elements' outer s, or in no orbital, as between the atoms. Most metals' empty p shells aren't projected on, so their neighbours' counts and shares take in part of that weight.", "The d shell of Y is wide enough to take in part of the neighbours' states, so its weight in the filled states and at the Fermi level can be too high."], "caution": "The crystal's structure or ground state is in some doubt; see the notes after the results.", "values": {"filled_shells": {"Y 4d": {"electrons_per_atom": 2.0, "centre_eV": -1.75, "lower_mark_eV": -5.7, "upper_mark_eV": -0.2}, "Al 3p": {"electrons_per_atom": 2.4, "centre_eV": -1.62, "lower_mark_eV": -4.2, "upper_mark_eV": -0.5}, "S 3p": {"electrons_per_atom": 4.5, "centre_eV": -5.01, "lower_mark_eV": -5.6, "upper_mark_eV": -3.8}}, "states_at_the_fermi_level_per_eV_per_atom": 0.63, "mean_states_per_eV_per_atom_in_ranges_from_the_fermi_level": {"−1.5 to 0 eV": 0.79, "−0.3 to 0 eV": 0.81, "0 to 0.3 eV": 0.48, "0 to 1.5 eV": 0.59}, "shares_at_the_fermi_level_percent": {"Y 4d": 74, "Al 3p": 16, "S 3p": 1, "the rest": 9}, "states_at_the_fermi_level_per_eV_per_atom_of_its_element": {"Y 4d": 0.83, "Al 3p": 0.35, "S 3p": 0.051}}, "structure": {"cell": {"a": 12.761, "b": 3.927, "c": 8.752, "beta": 125.4}, "sites": [["Y", "4i", 0.0967, 0, 0.3737], ["Y", "4i", 0.331, 0, 0.9221], ["Al", "4i", 0.3874, 0, 0.3302], ["S", "2a", 0, 0, 0]], "relaxed_in": "r²SCAN", "starting_structure": "a calculated one from the Alexandria database"}, "ground_state": {"method": "r²SCAN", "program": "our DFT code", "energy_above_hull_meV_per_atom": 24, "magnetic_order": "antiferromagnetic"}, "notes_on_the_results": {"notes": ["Within 1.5 eV of the Fermi level the density of states, per eV and atom and averaged over about 0.1 eV, is highest (0.98) at −1.05 eV. It stays above half of that from −1.83 to +0.13 eV, which reaches beyond those 1.5 eV. Within 1.5 eV of the Fermi level it is lowest (0.37) at +1.25 eV.", "The remaining notes are on the crystal's structure and ground state.", "Only some starts reach its moments, and DFT often gives such a metal moments that the real one lacks, so this one's may not be real."]}, "run_times": {"this_property": ["Our DFT code, r²SCAN single point with density of states (14 atoms, 144 k-points, 952-point k-mesh for the density of states, spin-polarised): 74 s on 16 vCPUs (AMD EPYC)."]}}